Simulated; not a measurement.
{"material": "amorphous Ti₀.₈La₀.₂O₁.₁₆N₀.₅ on 4H-SiC", "family": "amorphous insulators on GaN and silicon carbide", "design": {"channel": "4H-SiC", "host": "Ti", "guest": "La", "share": 0.2, "nitrogen": 0.3}, "what": "one periodic stack of amorphous Ti₀.₈La₀.₂O₁.₁₆N₀.₅ and 4H-SiC(0001), with two interfaces", "formula": "La7Ti29C120H24N21O49Si120", "method": "Quenched from the melt with the learned potential PET-MAD, and partly relaxed in r²SCAN with the channel's inner planes held. The barriers use this stack's line-up, HSE06 edges for the channel, and dielectric-dependent PBE0 edges for the vibrating glass. The channel is two mirrored halves, whose backs are capped with hydrogen and face each other across a gap.", "check_against_measurements": {"summary": "Barriers for holes were compared with 18 photoemission values from three groups, mostly of simple oxides on GaN. A change of insulator within one group's values was 0.63 eV off, against 1.03 eV for predicting no change, but among the metal oxides alone it was hardly better than predicting no change. Barriers for electrons failed the same check (1.6 eV off, no better than no change), and oxynitrides, the interface's own dipole and the other properties are unchecked.", "properties": {"barrier for holes": {"bar": "missed, with an error in a change of 0.63 eV, where 0.5 was allowed and predicting no change gives 1.03", "least_change_taken_as_resolved": "0.65 eV"}}, "failed": {"barrier for electrons": "an error in a change of 1.63 eV, against a bar of 0.50 and 1.60 for predicting no change"}}, "known_limit": "Against 12 measured cases on GaN and SiC, ten of this method's conduction edges were within about 0.8 eV, as often high as low. MgO's was about 3 eV too low, and that of an oxide of Al and Ti 1.5 eV too high. So a change in the barrier for electrons between insulators was no better than predicting none.", "caveats": ["By our own rule, a cell is partly crystallised if its cations' strongest Bragg peak is over half a perfect crystal's. Glassy ones have 0.15 to 0.4 of it, and some lie between.", "The hybrid's gaps of these glasses can miss those of real films by about 2 eV either way. Silica's is 9.9 eV against a measured 8.9 (Afanas'ev and Stesmans, 2000), and MgO's barriers on GaN are 2.3 eV for holes and 0.1 for electrons, against a measured 1.2 and 2.8 (Supardan and colleagues, 2019)."], "quench_ps": 13.8, "partly_crystallised": false, "strongest_bragg_peak_of_the_cations": 0.245, "barriers_ev": {"electrons": -0.039, "holes": 0.274}, "r2scan_gap_at_one_k_point_ev": 1.742, "largest_force_left_ev_angstrom": 0.107, "structure_from_learned_potential": {"lattice_angstrom": [[9.228, 5.328, 0.0], [-9.228, 5.328, 0.0], [0.0, 0.0, 43.866]], "sites_fractional": [["Si", 0.0001, 0.5012, 0.6248], ["Si", 0.1665, 0.8322, 0.6243], ["Si", 0.0018, 0.0026, 0.6242], ["Si", 0.1665, 0.3341, 0.6246], ["Si", 0.334, 0.6675, 0.6234], ["Si", 0.3296, 0.1636, 0.6255], ["Si", 0.4972, 0.4997, 0.6256], ["Si", 0.6671, 0.8337, 0.6256], ["Si", 0.5, 0.9999, 0.624], ["Si", 0.6655, 0.3332, 0.6259], ["Si", 0.8322, 0.6683, 0.6256], ["Si", 0.8324, 0.1693, 0.6243], ["C", 0.1661, 0.6665, 0.61], ["C", 0.3325, 0.9998, 0.6104], ["C", 0.167, 0.1684, 0.6105], ["C", 0.3322, 0.4997, 0.6103], ["C", 0.5013, 0.8339, 0.6102], ["C", 0.4975, 0.3322, 0.6118], ["C", 0.6645, 0.666, 0.6109], ["C", 0.8336, 0.0015, 0.6109], ["C", 0.6658, 0.1673, 0.6101], ["C", 0.8328, 0.5007, 0.6114], ["C", 0.0008, 0.8347, 0.6107], ["C", 0.0003, 0.3345, 0.6106], ["Si", 0.1663, 0.6666, 0.5671], ["Si", 0.3332, 0.0002, 0.5673], ["Si", 0.1669, 0.167, 0.5673], ["Si", 0.3332, 0.4998, 0.5672], ["Si", 0.5005, 0.8334, 0.5672], ["Si", 0.4995, 0.333, 0.568], ["Si", 0.666, 0.6664, 0.5677], ["Si", 0.8331, 0.0, 0.5675], ["Si", 0.6665, 0.1669, 0.5673], ["Si", 0.8331, 0.5001, 0.5678], ["Si", 0.0, 0.8334, 0.5675], ["Si", 0.0, 0.3336, 0.5673], ["C", 0.1667, 0.5, 0.5531], ["C", 0.3333, 0.8333, 0.5531], ["C", 0.1667, 1.0, 0.5531], ["C", 0.3333, 0.3333, 0.5531], ["C", 0.5, 0.6667, 0.5531], ["C", 0.5, 0.1667, 0.5531], ["C", 0.6667, 0.5, 0.5531], ["C", 0.8333, 0.8333, 0.5531], ["C", 0.6667, 1.0, 0.5531], ["C", 0.8333, 0.3333, 0.5531], ["C", 0.0, 0.6667, 0.5531], ["C", 0.0, 0.1667, 0.5531], ["Si", 0.1667, 0.5, 0.5099], ["Si", 0.3333, 0.8333, 0.5099], ["Si", 0.1667, 1.0, 0.5099], ["Si", 0.3333, 0.3333, 0.5099], ["Si", 0.5, 0.6667, 0.5099], ["Si", 0.5, 0.1667, 0.5099], ["Si", 0.6667, 0.5, 0.5099], ["Si", 0.8333, 0.8333, 0.5099], ["Si", 0.6667, 1.0, 0.5099], ["Si", 0.8333, 0.3333, 0.5099], ["Si", 0.0, 0.6667, 0.5099], ["Si", 0.0, 0.1667, 0.5099], ["C", 0.1667, 0.6667, 0.4956], ["C", 0.3333, 0.0, 0.4956], ["C", 0.1667, 0.1667, 0.4956], ["C", 0.3333, 0.5, 0.4956], ["C", 0.5, 0.8333, 0.4956], ["C", 0.5, 0.3333, 0.4956], ["C", 0.6667, 0.6667, 0.4956], ["C", 0.8333, 0.0, 0.4956], ["C", 0.6667, 0.1667, 0.4956], ["C", 0.8333, 0.5, 0.4956], ["C", 0.0, 0.8333, 0.4956], ["C", 0.0, 0.3333, 0.4956], ["Si", 0.1667, 0.6667, 0.4525], ["Si", 0.3333, 0.0, 0.4525], ["Si", 0.1667, 0.1667, 0.4525], ["Si", 0.3333, 0.5, 0.4525], ["Si", 0.5, 0.8333, 0.4525], ["Si", 0.5, 0.3333, 0.4525], ["Si", 0.6667, 0.6667, 0.4525], ["Si", 0.8333, 0.0, 0.4525], ["Si", 0.6667, 0.1667, 0.4525], ["Si", 0.8333, 0.5, 0.4525], ["Si", 0.0, 0.8333, 0.4525], ["Si", 0.0, 0.3333, 0.4525], ["C", 1.0, 0.5, 0.4383], ["C", 0.1667, 0.8333, 0.4383], ["C", 0.0, 0.0, 0.4383], ["C", 0.1667, 0.3333, 0.4383], ["C", 0.3333, 0.6667, 0.4383], ["C", 0.3333, 0.1667, 0.4383], ["C", 0.5, 0.5, 0.4383], ["C", 0.6667, 0.8333, 0.4383], ["C", 0.5, 1.0, 0.4383], ["C", 0.6667, 0.3333, 0.4383], ["C", 0.8333, 0.6667, 0.4383], ["C", 0.8333, 0.1667, 0.4383], ["Si", 1.0, 0.5, 0.3951], ["Si", 0.1667, 0.8333, 0.3951], ["Si", 0.0, 0.0, 0.3951], ["Si", 0.1667, 0.3333, 0.3951], ["Si", 0.3333, 0.6667, 0.3951], ["Si", 0.3333, 0.1667, 0.3951], ["Si", 0.5, 0.5, 0.3951], ["Si", 0.6667, 0.8333, 0.3951], ["Si", 0.5, 1.0, 0.3951], ["Si", 0.6667, 0.3333, 0.3951], ["Si", 0.8333, 0.6667, 0.3951], ["Si", 0.8333, 0.1667, 0.3951], ["C", 0.1667, 0.6667, 0.3808], ["C", 0.3333, 0.0, 0.3808], ["C", 0.1667, 0.1667, 0.3808], ["C", 0.3333, 0.5, 0.3808], ["C", 0.5, 0.8333, 0.3808], ["C", 0.5, 0.3333, 0.3808], ["C", 0.6667, 0.6667, 0.3808], ["C", 0.8333, 0.0, 0.3808], ["C", 0.6667, 0.1667, 0.3808], ["C", 0.8333, 0.5, 0.3808], ["C", 0.0, 0.8333, 0.3808], ["C", 0.0, 0.3333, 0.3808], ["H", 0.1667, 0.6667, 0.3564], ["H", 0.3333, 0.0, 0.3564], ["H", 0.1667, 0.1667, 0.3564], ["H", 0.3333, 0.5, 0.3564], ["H", 0.5, 0.8333, 0.3564], ["H", 0.5, 0.3333, 0.3564], ["H", 0.6667, 0.6667, 0.3564], ["H", 0.8333, 0.0, 0.3564], ["H", 0.6667, 0.1667, 0.3564], ["H", 0.8333, 0.5, 0.3564], ["H", 0.0, 0.8333, 0.3564], ["H", 0.0, 0.3333, 0.3564], ["Si", 0.0007, 0.5012, 0.0015], ["Si", 0.166, 0.8363, 0.0079], ["Si", 0.0024, 0.0058, 0.9974], ["Si", 0.1673, 0.3372, 0.9984], ["Si", 0.3363, 0.6685, 0.9991], ["Si", 0.3344, 0.1716, 0.9999], ["Si", 0.5009, 0.5032, 0.0008], ["Si", 0.667, 0.8336, 0.9998], ["Si", 0.498, 0.9974, 0.9992], ["Si", 0.6649, 0.3355, 0.0005], ["Si", 0.8305, 0.6679, 0.9991], ["Si", 0.831, 0.172, 0.999], ["C", 0.1686, 0.6689, 0.0141], ["C", 0.3339, 0.0025, 0.0144], ["C", 0.1664, 0.1699, 0.0135], ["C", 0.3334, 0.5021, 0.0141], ["C", 0.5006, 0.8337, 0.0142], ["C", 0.5006, 0.3368, 0.0148], ["C", 0.6675, 0.6688, 0.0151], ["C", 0.8336, 0.0036, 0.0126], ["C", 0.6623, 0.1666, 0.0138], ["C", 0.834, 0.5028, 0.0142], ["C", 0.9981, 0.8354, 0.0137], ["C", 0.0004, 0.3349, 0.0145], ["Si", 0.1673, 0.6664, 0.0582], ["Si", 0.3342, 0.0011, 0.0581], ["Si", 0.1662, 0.1677, 0.0567], ["Si", 0.3335, 0.5002, 0.0571], ["Si", 0.5007, 0.8332, 0.0572], ["Si", 0.5001, 0.3343, 0.0576], ["Si", 0.6666, 0.6669, 0.0576], ["Si", 0.8336, 0.0012, 0.0565], ["Si", 0.666, 0.1664, 0.0571], ["Si", 0.8329, 0.5002, 0.0574], ["Si", 0.9989, 0.8339, 0.0578], ["Si", 0.9999, 0.3328, 0.0573], ["C", 0.1667, 0.5, 0.0716], ["C", 0.3333, 0.8333, 0.0716], ["C", 0.1667, 1.0, 0.0716], ["C", 0.3333, 0.3333, 0.0716], ["C", 0.5, 0.6667, 0.0716], ["C", 0.5, 0.1667, 0.0716], ["C", 0.6667, 0.5, 0.0716], ["C", 0.8333, 0.8333, 0.0716], ["C", 0.6667, 1.0, 0.0716], ["C", 0.8333, 0.3333, 0.0716], ["C", 0.0, 0.6667, 0.0716], ["C", 0.0, 0.1667, 0.0716], ["Si", 0.1667, 0.5, 0.1148], ["Si", 0.3333, 0.8333, 0.1148], ["Si", 0.1667, 1.0, 0.1148], ["Si", 0.3333, 0.3333, 0.1148], ["Si", 0.5, 0.6667, 0.1148], ["Si", 0.5, 0.1667, 0.1148], ["Si", 0.6667, 0.5, 0.1148], ["Si", 0.8333, 0.8333, 0.1148], ["Si", 0.6667, 1.0, 0.1148], ["Si", 0.8333, 0.3333, 0.1148], ["Si", 0.0, 0.6667, 0.1148], ["Si", 0.0, 0.1667, 0.1148], ["C", 0.1667, 0.6667, 0.1292], ["C", 0.3333, 0.0, 0.1292], ["C", 0.1667, 0.1667, 0.1292], ["C", 0.3333, 0.5, 0.1292], ["C", 0.5, 0.8333, 0.1292], ["C", 0.5, 0.3333, 0.1292], ["C", 0.6667, 0.6667, 0.1292], ["C", 0.8333, 0.0, 0.1292], ["C", 0.6667, 0.1667, 0.1292], ["C", 0.8333, 0.5, 0.1292], ["C", 0.0, 0.8333, 0.1292], ["C", 0.0, 0.3333, 0.1292], ["Si", 0.1667, 0.6667, 0.1722], ["Si", 0.3333, 0.0, 0.1722], ["Si", 0.1667, 0.1667, 0.1722], ["Si", 0.3333, 0.5, 0.1722], ["Si", 0.5, 0.8333, 0.1722], ["Si", 0.5, 0.3333, 0.1722], ["Si", 0.6667, 0.6667, 0.1722], ["Si", 0.8333, 0.0, 0.1722], ["Si", 0.6667, 0.1667, 0.1722], ["Si", 0.8333, 0.5, 0.1722], ["Si", 0.0, 0.8333, 0.1722], ["Si", 0.0, 0.3333, 0.1722], ["C", 1.0, 0.5, 0.1864], ["C", 0.1667, 0.8333, 0.1864], ["C", 0.0, 0.0, 0.1864], ["C", 0.1667, 0.3333, 0.1864], ["C", 0.3333, 0.6667, 0.1864], ["C", 0.3333, 0.1667, 0.1864], ["C", 0.5, 0.5, 0.1864], ["C", 0.6667, 0.8333, 0.1864], ["C", 0.5, 1.0, 0.1864], ["C", 0.6667, 0.3333, 0.1864], ["C", 0.8333, 0.6667, 0.1864], ["C", 0.8333, 0.1667, 0.1864], ["Si", 1.0, 0.5, 0.2296], ["Si", 0.1667, 0.8333, 0.2296], ["Si", 0.0, 0.0, 0.2296], ["Si", 0.1667, 0.3333, 0.2296], ["Si", 0.3333, 0.6667, 0.2296], ["Si", 0.3333, 0.1667, 0.2296], ["Si", 0.5, 0.5, 0.2296], ["Si", 0.6667, 0.8333, 0.2296], ["Si", 0.5, 1.0, 0.2296], ["Si", 0.6667, 0.3333, 0.2296], ["Si", 0.8333, 0.6667, 0.2296], ["Si", 0.8333, 0.1667, 0.2296], ["C", 0.1667, 0.6667, 0.244], ["C", 0.3333, 0.0, 0.244], ["C", 0.1667, 0.1667, 0.244], ["C", 0.3333, 0.5, 0.244], ["C", 0.5, 0.8333, 0.244], ["C", 0.5, 0.3333, 0.244], ["C", 0.6667, 0.6667, 0.244], ["C", 0.8333, 0.0, 0.244], ["C", 0.6667, 0.1667, 0.244], ["C", 0.8333, 0.5, 0.244], ["C", 0.0, 0.8333, 0.244], ["C", 0.0, 0.3333, 0.244], ["H", 0.1667, 0.6667, 0.2684], ["H", 0.3333, 0.0, 0.2684], ["H", 0.1667, 0.1667, 0.2684], ["H", 0.3333, 0.5, 0.2684], ["H", 0.5, 0.8333, 0.2684], ["H", 0.5, 0.3333, 0.2684], ["H", 0.6667, 0.6667, 0.2684], ["H", 0.8333, 0.0, 0.2684], ["H", 0.6667, 0.1667, 0.2684], ["H", 0.8333, 0.5, 0.2684], ["H", 0.0, 0.8333, 0.2684], ["H", 0.0, 0.3333, 0.2684], ["N", 0.6508, 0.6554, 0.9094], ["Ti", 0.3452, 0.999, 0.6866], ["N", 0.8274, 0.3392, 0.8585], ["N", 0.2673, 0.9374, 0.9199], ["O", 0.481, 0.4948, 0.663], ["N", 0.4934, 0.3548, 0.909], ["O", 0.1514, 0.8134, 0.759], ["Ti", 0.8526, 0.8423, 0.6832], ["N", 0.4984, 0.9991, 0.6635], ["N", 0.987, 0.3639, 0.9118], ["N", 0.8324, 0.6834, 0.6641], ["O", 0.5143, 0.164, 0.8407], ["O", 0.7203, 0.1583, 0.7674], ["O", 0.9584, 0.807, 0.9062], ["Ti", 0.9823, 0.33, 0.6914], ["O", 0.4807, 0.6673, 0.8579], ["Ti", 0.5094, 0.6616, 0.9366], ["Ti", 0.8578, 0.8512, 0.9365], ["Ti", 0.4616, 0.9634, 0.8353], ["O", 0.6332, 0.9834, 0.7164], ["O", 0.1712, 0.353, 0.9614], ["N", 0.3028, 0.8139, 0.8582], ["La", 0.2479, 0.1535, 0.9191], ["O", 0.0058, 0.0078, 0.6621], ["O", 0.9964, 0.1757, 0.7103], ["La", 0.4367, 0.9892, 0.7606], ["O", 0.4977, 0.8099, 0.9104], ["O", 0.1737, 0.0047, 0.8681], ["O", 0.1596, 0.5005, 0.7076], ["O", 0.5113, 0.5156, 0.963], ["O", 0.1773, 0.8251, 0.6622], ["O", 0.3372, 0.5178, 0.9088], ["O", 0.395, 0.1878, 0.7704], ["O", 0.0793, 0.0082, 0.7841], ["Ti", 0.8557, 0.3647, 0.9402], ["La", 0.6901, 0.5078, 0.7045], ["O", 0.5556, 0.4827, 0.7523], ["O", 0.4737, 0.6562, 0.7113], ["Ti", 0.1401, 0.398, 0.8076], ["N", 0.7292, 0.4132, 0.8011], ["La", 0.1127, 0.6975, 0.8081], ["O", 0.0067, 0.425, 0.7858], ["O", 0.3169, 0.9492, 0.8079], ["N", 0.6738, 0.8393, 0.6653], ["Ti", 0.9602, 0.4951, 0.8826], ["Ti", 0.5234, 0.8254, 0.689], ["O", 0.652, 0.5032, 0.8574], ["Ti", 0.8033, 0.1022, 0.7368], ["Ti", 0.1591, 0.1582, 0.695], ["O", 0.016, 0.5068, 0.6626], ["Ti", 0.6495, 0.4758, 0.9323], ["O", 0.3223, 0.3347, 0.8596], ["O", 0.8964, 0.7446, 0.7866], ["N", 0.8303, 0.2949, 0.7158], ["N", 0.9988, 0.9911, 0.959], ["Ti", 0.657, 0.8492, 0.8823], ["N", 0.3321, 0.6668, 0.9598], ["O", 0.0322, 0.2042, 0.8266], ["La", 0.2626, 0.1448, 0.8214], ["O", 0.4854, 0.1329, 0.7118], ["Ti", 0.8155, 0.6787, 0.8783], ["O", 0.0098, 0.5033, 0.9639], ["O", 0.6767, 0.3533, 0.9631], ["Ti", 0.3406, 0.4934, 0.691], ["Ti", 0.2872, 0.6397, 0.8722], ["O", 0.156, 0.0141, 0.7163], ["N", 0.6639, 0.3262, 0.6648], ["O", 0.3038, 0.137, 0.6631], ["O", 0.8103, 0.9646, 0.907], ["O", 0.9764, 0.6677, 0.86], ["Ti", 0.1766, 0.5013, 0.9328], ["N", 0.8208, 0.5184, 0.7483], ["O", 0.7903, 0.8119, 0.8571], ["O", 0.4768, 0.9734, 0.9627], ["O", 0.1673, 0.3311, 0.6626], ["N", 0.1787, 0.6538, 0.9071], ["Ti", 0.6749, 0.3471, 0.8416], ["N", 0.3373, 0.6685, 0.6631], ["Ti", 0.6604, 0.1816, 0.6866], ["Ti", 0.0289, 0.8783, 0.754], ["O", 0.6242, 0.6714, 0.7981], ["O", 0.3457, 0.1758, 0.964], ["O", 0.12, 0.4903, 0.8542], ["O", 0.8603, 0.7864, 0.7215], ["O", 0.833, 0.1877, 0.6618], ["Ti", 0.7236, 0.5642, 0.7796], ["N", 0.3073, 0.3271, 0.7142], ["N", 0.2791, 0.5967, 0.8067], ["O", 0.8208, 0.6746, 0.9623], ["O", 0.3212, 0.832, 0.7096], ["N", 0.5362, 0.8902, 0.8055], ["Ti", 0.8248, 0.3703, 0.7683], ["O", 0.8235, 0.1988, 0.9626], ["N", 0.8155, 0.4888, 0.9115], ["O", 0.6619, 0.9924, 0.8603], ["La", 0.826, 0.9217, 0.8048], ["Ti", 0.3734, 0.3309, 0.7556], ["Ti", 0.1907, 0.666, 0.6855], ["O", 0.2596, 0.3419, 0.7862], ["Ti", 0.4748, 0.4688, 0.8791], ["O", 0.8491, 0.987, 0.7561], ["Ti", 0.3599, 0.8401, 0.9326], ["Ti", 0.476, 0.6956, 0.8133], ["O", 0.6621, 0.8162, 0.9621], ["Ti", 0.1608, 0.8439, 0.8856], ["La", 0.915, 0.1823, 0.8714]]}, "structure_after_r2scan": {"lattice_angstrom": [[9.228, 5.328, 0.0], [-9.228, 5.328, 0.0], [0.0, 0.0, 43.866]], "sites_fractional": [["Si", 0.0003, 0.5, 0.6247], ["Si", 0.1661, 0.8303, 0.6243], ["Si", 0.001, 0.0006, 0.6241], ["Si", 0.1664, 0.332, 0.6247], ["Si", 0.3341, 0.6658, 0.6235], ["Si", 0.3292, 0.1621, 0.6253], ["Si", 0.4969, 0.498, 0.6257], ["Si", 0.6672, 0.8321, 0.6256], ["Si", 0.4999, 0.9982, 0.624], ["Si", 0.665, 0.3319, 0.6257], ["Si", 0.8316, 0.6667, 0.6253], ["Si", 0.8325, 0.1679, 0.624], ["C", 0.1662, 0.6652, 0.6099], ["C", 0.3323, 0.9984, 0.6104], ["C", 0.1665, 0.1665, 0.6104], ["C", 0.332, 0.4981, 0.6103], ["C", 0.5011, 0.8324, 0.6102], ["C", 0.497, 0.331, 0.6116], ["C", 0.664, 0.6643, 0.6107], ["C", 0.8335, 0.0002, 0.6108], ["C", 0.6658, 0.166, 0.61], ["C", 0.833, 0.4996, 0.6113], ["C", 0.0006, 0.8331, 0.6106], ["C", 0.0005, 0.3334, 0.6105], ["Si", 0.1664, 0.6663, 0.5671], ["Si", 0.3331, 0.9999, 0.5674], ["Si", 0.1668, 0.1667, 0.5673], ["Si", 0.3331, 0.4995, 0.5673], ["Si", 0.5005, 0.8331, 0.5673], ["Si", 0.4994, 0.3328, 0.568], ["Si", 0.6658, 0.666, 0.5678], ["Si", 0.833, 0.9998, 0.5675], ["Si", 0.6664, 0.1666, 0.5673], ["Si", 0.8331, 0.4999, 0.5678], ["Si", 0.0001, 0.8331, 0.5675], ["Si", 0.0002, 0.3335, 0.5674], ["C", 0.1667, 0.5, 0.5531], ["C", 0.3333, 0.8333, 0.5531], ["C", 0.1667, 1.0, 0.5531], ["C", 0.3333, 0.3333, 0.5531], ["C", 0.5, 0.6667, 0.5531], ["C", 0.5, 0.1667, 0.5531], ["C", 0.6667, 0.5, 0.5531], ["C", 0.8333, 0.8333, 0.5531], ["C", 0.6667, 1.0, 0.5531], ["C", 0.8333, 0.3333, 0.5531], ["C", 0.0, 0.6667, 0.5531], ["C", 0.0, 0.1667, 0.5531], ["Si", 0.1667, 0.5, 0.5099], ["Si", 0.3333, 0.8333, 0.5099], ["Si", 0.1667, 1.0, 0.5099], ["Si", 0.3333, 0.3333, 0.5099], ["Si", 0.5, 0.6667, 0.5099], ["Si", 0.5, 0.1667, 0.5099], ["Si", 0.6667, 0.5, 0.5099], ["Si", 0.8333, 0.8333, 0.5099], ["Si", 0.6667, 1.0, 0.5099], ["Si", 0.8333, 0.3333, 0.5099], ["Si", 0.0, 0.6667, 0.5099], ["Si", 0.0, 0.1667, 0.5099], ["C", 0.1667, 0.6667, 0.4956], ["C", 0.3333, 0.0, 0.4956], ["C", 0.1667, 0.1667, 0.4956], ["C", 0.3333, 0.5, 0.4956], ["C", 0.5, 0.8333, 0.4956], ["C", 0.5, 0.3333, 0.4956], ["C", 0.6667, 0.6667, 0.4956], ["C", 0.8333, 0.0, 0.4956], ["C", 0.6667, 0.1667, 0.4956], ["C", 0.8333, 0.5, 0.4956], ["C", 0.0, 0.8333, 0.4956], ["C", 0.0, 0.3333, 0.4956], ["Si", 0.1667, 0.6667, 0.4525], ["Si", 0.3333, 0.0, 0.4525], ["Si", 0.1667, 0.1667, 0.4525], ["Si", 0.3333, 0.5, 0.4525], ["Si", 0.5, 0.8333, 0.4525], ["Si", 0.5, 0.3333, 0.4525], ["Si", 0.6667, 0.6667, 0.4525], ["Si", 0.8333, 0.0, 0.4525], ["Si", 0.6667, 0.1667, 0.4525], ["Si", 0.8333, 0.5, 0.4525], ["Si", 0.0, 0.8333, 0.4525], ["Si", 0.0, 0.3333, 0.4525], ["C", 1.0, 0.5, 0.4383], ["C", 0.1667, 0.8333, 0.4383], ["C", 0.0, 0.0, 0.4383], ["C", 0.1667, 0.3333, 0.4383], ["C", 0.3333, 0.6667, 0.4383], ["C", 0.3333, 0.1667, 0.4383], ["C", 0.5, 0.5, 0.4383], ["C", 0.6667, 0.8333, 0.4383], ["C", 0.5, 1.0, 0.4383], ["C", 0.6667, 0.3333, 0.4383], ["C", 0.8333, 0.6667, 0.4383], ["C", 0.8333, 0.1667, 0.4383], ["Si", 1.0, 0.5, 0.3951], ["Si", 0.1667, 0.8333, 0.3951], ["Si", 0.0, 0.0, 0.3951], ["Si", 0.1667, 0.3333, 0.3951], ["Si", 0.3333, 0.6667, 0.3951], ["Si", 0.3333, 0.1667, 0.3951], ["Si", 0.5, 0.5, 0.3951], ["Si", 0.6667, 0.8333, 0.3951], ["Si", 0.5, 1.0, 0.3951], ["Si", 0.6667, 0.3333, 0.3951], ["Si", 0.8333, 0.6667, 0.3951], ["Si", 0.8333, 0.1667, 0.3951], ["C", 0.1667, 0.6667, 0.3808], ["C", 0.3333, 0.0, 0.3808], ["C", 0.1667, 0.1667, 0.3808], ["C", 0.3333, 0.5, 0.3808], ["C", 0.5, 0.8333, 0.3808], ["C", 0.5, 0.3333, 0.3808], ["C", 0.6667, 0.6667, 0.3808], ["C", 0.8333, 0.0, 0.3808], ["C", 0.6667, 0.1667, 0.3808], ["C", 0.8333, 0.5, 0.3808], ["C", 0.0, 0.8333, 0.3808], ["C", 0.0, 0.3333, 0.3808], ["H", 0.1667, 0.6667, 0.3564], ["H", 0.3333, 0.0, 0.3564], ["H", 0.1667, 0.1667, 0.3564], ["H", 0.3333, 0.5, 0.3564], ["H", 0.5, 0.8333, 0.3564], ["H", 0.5, 0.3333, 0.3564], ["H", 0.6667, 0.6667, 0.3564], ["H", 0.8333, 0.0, 0.3564], ["H", 0.6667, 0.1667, 0.3564], ["H", 0.8333, 0.5, 0.3564], ["H", 0.0, 0.8333, 0.3564], ["H", 0.0, 0.3333, 0.3564], ["Si", 0.0008, 0.4997, 0.0013], ["Si", 0.1664, 0.8351, 0.0074], ["Si", 0.003, 0.0037, 0.9973], ["Si", 0.1677, 0.3357, 0.9982], ["Si", 0.3361, 0.6673, 0.9988], ["Si", 0.334, 0.1692, 0.9996], ["Si", 0.5012, 0.5017, 0.0008], ["Si", 0.6678, 0.8319, 0.9994], ["Si", 0.4994, 0.9968, 0.9994], ["Si", 0.6658, 0.3339, 0.0007], ["Si", 0.8309, 0.6659, 0.9994], ["Si", 0.8317, 0.1699, 0.9993], ["C", 0.1685, 0.6678, 0.0141], ["C", 0.3344, 0.0011, 0.0144], ["C", 0.1669, 0.1686, 0.0134], ["C", 0.3337, 0.501, 0.014], ["C", 0.5014, 0.8326, 0.014], ["C", 0.5007, 0.3349, 0.0145], ["C", 0.6677, 0.6674, 0.0151], ["C", 0.8341, 0.0019, 0.0125], ["C", 0.6632, 0.1656, 0.0141], ["C", 0.8345, 0.5013, 0.0143], ["C", 0.9987, 0.8339, 0.0138], ["C", 0.0009, 0.3337, 0.0145], ["Si", 0.1672, 0.6663, 0.0581], ["Si", 0.3339, 0.0006, 0.058], ["Si", 0.1662, 0.1675, 0.0565], ["Si", 0.3336, 0.5001, 0.0569], ["Si", 0.5008, 0.8328, 0.057], ["Si", 0.4999, 0.3339, 0.0573], ["Si", 0.6665, 0.6665, 0.0574], ["Si", 0.8336, 0.0008, 0.0564], ["Si", 0.6659, 0.166, 0.0571], ["Si", 0.833, 0.4999, 0.0573], ["Si", 0.9991, 0.8335, 0.0577], ["Si", 0.9999, 0.3326, 0.0571], ["C", 0.1667, 0.5, 0.0716], ["C", 0.3333, 0.8333, 0.0716], ["C", 0.1667, 1.0, 0.0716], ["C", 0.3333, 0.3333, 0.0716], ["C", 0.5, 0.6667, 0.0716], ["C", 0.5, 0.1667, 0.0716], ["C", 0.6667, 0.5, 0.0716], ["C", 0.8333, 0.8333, 0.0716], ["C", 0.6667, 1.0, 0.0716], ["C", 0.8333, 0.3333, 0.0716], ["C", 0.0, 0.6667, 0.0716], ["C", 0.0, 0.1667, 0.0716], ["Si", 0.1667, 0.5, 0.1148], ["Si", 0.3333, 0.8333, 0.1148], ["Si", 0.1667, 1.0, 0.1148], ["Si", 0.3333, 0.3333, 0.1148], ["Si", 0.5, 0.6667, 0.1148], ["Si", 0.5, 0.1667, 0.1148], ["Si", 0.6667, 0.5, 0.1148], ["Si", 0.8333, 0.8333, 0.1148], ["Si", 0.6667, 1.0, 0.1148], ["Si", 0.8333, 0.3333, 0.1148], ["Si", 0.0, 0.6667, 0.1148], ["Si", 0.0, 0.1667, 0.1148], ["C", 0.1667, 0.6667, 0.1292], ["C", 0.3333, 0.0, 0.1292], ["C", 0.1667, 0.1667, 0.1292], ["C", 0.3333, 0.5, 0.1292], ["C", 0.5, 0.8333, 0.1292], ["C", 0.5, 0.3333, 0.1292], ["C", 0.6667, 0.6667, 0.1292], ["C", 0.8333, 0.0, 0.1292], ["C", 0.6667, 0.1667, 0.1292], ["C", 0.8333, 0.5, 0.1292], ["C", 0.0, 0.8333, 0.1292], ["C", 0.0, 0.3333, 0.1292], ["Si", 0.1667, 0.6667, 0.1722], ["Si", 0.3333, 0.0, 0.1722], ["Si", 0.1667, 0.1667, 0.1722], ["Si", 0.3333, 0.5, 0.1722], ["Si", 0.5, 0.8333, 0.1722], ["Si", 0.5, 0.3333, 0.1722], ["Si", 0.6667, 0.6667, 0.1722], ["Si", 0.8333, 0.0, 0.1722], ["Si", 0.6667, 0.1667, 0.1722], ["Si", 0.8333, 0.5, 0.1722], ["Si", 0.0, 0.8333, 0.1722], ["Si", 0.0, 0.3333, 0.1722], ["C", 1.0, 0.5, 0.1864], ["C", 0.1667, 0.8333, 0.1864], ["C", 0.0, 0.0, 0.1864], ["C", 0.1667, 0.3333, 0.1864], ["C", 0.3333, 0.6667, 0.1864], ["C", 0.3333, 0.1667, 0.1864], ["C", 0.5, 0.5, 0.1864], ["C", 0.6667, 0.8333, 0.1864], ["C", 0.5, 1.0, 0.1864], ["C", 0.6667, 0.3333, 0.1864], ["C", 0.8333, 0.6667, 0.1864], ["C", 0.8333, 0.1667, 0.1864], ["Si", 1.0, 0.5, 0.2296], ["Si", 0.1667, 0.8333, 0.2296], ["Si", 0.0, 0.0, 0.2296], ["Si", 0.1667, 0.3333, 0.2296], ["Si", 0.3333, 0.6667, 0.2296], ["Si", 0.3333, 0.1667, 0.2296], ["Si", 0.5, 0.5, 0.2296], ["Si", 0.6667, 0.8333, 0.2296], ["Si", 0.5, 1.0, 0.2296], ["Si", 0.6667, 0.3333, 0.2296], ["Si", 0.8333, 0.6667, 0.2296], ["Si", 0.8333, 0.1667, 0.2296], ["C", 0.1667, 0.6667, 0.244], ["C", 0.3333, 0.0, 0.244], ["C", 0.1667, 0.1667, 0.244], ["C", 0.3333, 0.5, 0.244], ["C", 0.5, 0.8333, 0.244], ["C", 0.5, 0.3333, 0.244], ["C", 0.6667, 0.6667, 0.244], ["C", 0.8333, 0.0, 0.244], ["C", 0.6667, 0.1667, 0.244], ["C", 0.8333, 0.5, 0.244], ["C", 0.0, 0.8333, 0.244], ["C", 0.0, 0.3333, 0.244], ["H", 0.1667, 0.6667, 0.2684], ["H", 0.3333, 0.0, 0.2684], ["H", 0.1667, 0.1667, 0.2684], ["H", 0.3333, 0.5, 0.2684], ["H", 0.5, 0.8333, 0.2684], ["H", 0.5, 0.3333, 0.2684], ["H", 0.6667, 0.6667, 0.2684], ["H", 0.8333, 0.0, 0.2684], ["H", 0.6667, 0.1667, 0.2684], ["H", 0.8333, 0.5, 0.2684], ["H", 0.0, 0.8333, 0.2684], ["H", 0.0, 0.3333, 0.2684], ["N", 0.653, 0.6489, 0.9098], ["Ti", 0.3457, 0.9972, 0.6866], ["N", 0.8257, 0.3291, 0.8586], ["N", 0.2731, 0.9242, 0.9184], ["O", 0.4813, 0.4927, 0.6631], ["N", 0.4974, 0.3487, 0.9106], ["O", 0.1532, 0.8068, 0.7582], ["Ti", 0.8522, 0.8387, 0.6835], ["N", 0.4993, 0.995, 0.6635], ["N", 0.9857, 0.3555, 0.9126], ["N", 0.8305, 0.6807, 0.664], ["O", 0.5149, 0.155, 0.8406], ["O", 0.7235, 0.1576, 0.7671], ["O", 0.9573, 0.7986, 0.9063], ["Ti", 0.9837, 0.3274, 0.6912], ["O", 0.4854, 0.6618, 0.8578], ["Ti", 0.5143, 0.6562, 0.9359], ["Ti", 0.8601, 0.8458, 0.9366], ["Ti", 0.4597, 0.9535, 0.8343], ["O", 0.635, 0.9806, 0.7164], ["O", 0.172, 0.3514, 0.9613], ["N", 0.3019, 0.7993, 0.8564], ["La", 0.2504, 0.1375, 0.9178], ["O", 0.0031, 0.0031, 0.662], ["O", 0.9947, 0.1714, 0.7101], ["La", 0.4409, 0.9883, 0.7599], ["O", 0.5076, 0.8092, 0.9105], ["O", 0.1738, 0.9857, 0.8662], ["O", 0.1606, 0.4987, 0.7077], ["O", 0.5115, 0.5129, 0.9632], ["O", 0.1777, 0.8221, 0.6621], ["O", 0.3417, 0.5151, 0.9085], ["O", 0.3984, 0.1864, 0.7702], ["O", 0.0838, 0.0057, 0.7828], ["Ti", 0.8582, 0.3577, 0.9409], ["La", 0.6944, 0.5014, 0.7043], ["O", 0.5587, 0.4795, 0.7518], ["O", 0.4735, 0.6557, 0.7117], ["Ti", 0.14, 0.3911, 0.8102], ["N", 0.7325, 0.4135, 0.802], ["La", 0.1124, 0.6919, 0.8065], ["O", 0.0117, 0.4246, 0.7879], ["O", 0.3196, 0.9434, 0.8069], ["N", 0.674, 0.8367, 0.6653], ["Ti", 0.9607, 0.4841, 0.883], ["Ti", 0.524, 0.8245, 0.6889], ["O", 0.6491, 0.4924, 0.8583], ["Ti", 0.806, 0.1006, 0.7364], ["Ti", 0.1611, 0.1569, 0.6947], ["O", 0.0173, 0.5052, 0.6626], ["Ti", 0.6561, 0.4733, 0.9333], ["O", 0.3189, 0.3167, 0.8623], ["O", 0.9011, 0.743, 0.7864], ["N", 0.8284, 0.2909, 0.7144], ["N", 0.0009, 0.986, 0.9588], ["Ti", 0.6616, 0.8416, 0.8814], ["N", 0.3306, 0.6662, 0.9594], ["O", 0.0328, 0.1866, 0.8263], ["La", 0.2633, 0.1383, 0.821], ["O", 0.4866, 0.1305, 0.7113], ["Ti", 0.8201, 0.6691, 0.8782], ["O", 0.011, 0.5024, 0.9636], ["O", 0.6791, 0.3495, 0.9632], ["Ti", 0.3434, 0.4936, 0.6914], ["Ti", 0.2861, 0.6202, 0.869], ["O", 0.1566, 0.0101, 0.7155], ["N", 0.6626, 0.3233, 0.6645], ["O", 0.3043, 0.1355, 0.663], ["O", 0.8166, 0.9572, 0.9063], ["O", 0.9776, 0.6562, 0.8598], ["Ti", 0.1807, 0.5001, 0.9324], ["N", 0.8227, 0.511, 0.7492], ["O", 0.7919, 0.7996, 0.8566], ["O", 0.4835, 0.9762, 0.9627], ["O", 0.1672, 0.3278, 0.6626], ["N", 0.177, 0.638, 0.9038], ["Ti", 0.6741, 0.3384, 0.8424], ["N", 0.3382, 0.6666, 0.6632], ["Ti", 0.6617, 0.179, 0.6857], ["Ti", 0.0318, 0.8743, 0.7531], ["O", 0.6282, 0.667, 0.7977], ["O", 0.3419, 0.1671, 0.9636], ["O", 0.1147, 0.4566, 0.8545], ["O", 0.8629, 0.7809, 0.7214], ["O", 0.8321, 0.1847, 0.6615], ["Ti", 0.7264, 0.5624, 0.7795], ["N", 0.3053, 0.3245, 0.7147], ["N", 0.2813, 0.5891, 0.8107], ["O", 0.8219, 0.6694, 0.9624], ["O", 0.3232, 0.8304, 0.7095], ["N", 0.5369, 0.8824, 0.8046], ["Ti", 0.8263, 0.3663, 0.7708], ["O", 0.8248, 0.193, 0.9629], ["N", 0.8173, 0.4838, 0.9111], ["O", 0.671, 0.9842, 0.8587], ["La", 0.8341, 0.9225, 0.8047], ["Ti", 0.3752, 0.33, 0.7561], ["Ti", 0.1918, 0.6637, 0.6858], ["O", 0.2674, 0.3421, 0.788], ["Ti", 0.4745, 0.4564, 0.8806], ["O", 0.8467, 0.9821, 0.7557], ["Ti", 0.3744, 0.8406, 0.9333], ["Ti", 0.4822, 0.691, 0.8136], ["O", 0.6651, 0.8133, 0.9618], ["Ti", 0.1654, 0.8274, 0.884], ["La", 0.9207, 0.1756, 0.8716]]}, "definitions": "The barrier for holes is the channel's valence edge less the insulator's, and that for electrons is the insulator's conduction edge less the channel's. By our own rule, the glass's valence edge passes over one filled level for every 20 anions, which in oxides usually puts it 0.2 to 0.7 eV under the highest, and with nitrogen can put it further. Its conduction edge passes over up to as many empty levels that are spread over fewer than ten atoms.", "run_times": ["r²SCAN and HSE06 on the channel's crystal (8 atoms): 8 s on 16 vCPUs (Intel Xeon).", "melt, quench and vibrations of the glass with PET-MAD, 6 runs (106 atoms): 1,909 to 2,407 s each on 4 vCPUs (AMD EPYC).", "r²SCAN relaxation of the glass in the DFT code, 6 runs (106 atoms): 235 to 516 s each on 16 vCPUs (Intel Xeon).", "levels of the glass in the DFT code, once with HSE06 and twice with dielectric-dependent PBE0, 6 runs (106 atoms): 473 to 537 s each on 16 vCPUs (Intel Xeon).", "melt and quench of the insulator on the channel with PET-MAD, 10 runs (274 atoms): 665 to 1,667 s each on 16 vCPUs (AMD EPYC, Intel Xeon).", "r²SCAN relaxation of the stack in the DFT code, 10 runs (370 atoms): 268 to 507 s each on 16 vCPUs (Intel Xeon)."]}